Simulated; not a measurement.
{"subject": "Diffusion of one Ru adatom on W(110) with Cu in a quarter of its top layer", "series": ["Adatoms on W(110) with Cu in a quarter of its top layer, in which the adatom changes", "Ru adatoms on W(110), with a solute in a quarter of its top layer, in which the solute changes"], "substrate": "The cell has Cu₄W₆₀ and one adatom, in 10.95 × 10.95 Å at 109°, and is 22.2 Å high. It was cut from the bcc crystal (a = 3.162 Å in r²SCAN+rVV10), with close-packed rows along x, and its lowest 32 atoms are held. The added element's arrangement is a chosen model, p(2×2), and wasn't compared with others, such as mixed, clustered or misfitted ones. The clean slab was relaxed in each semilocal method, also from one random shake, which found nothing lower by over 0.02 eV. No other reconstruction was tried, whatever the real face does.", "method": {"r²SCAN+rVV10": "Plane-wave PAW in the DFT code, with a cutoff of 450 eV (the middle of a smooth one), 3 × 3 k-points centred on Γ, Gaussian smearing of 0.15 eV extrapolated to zero, and a dipole correction. Spin is collinear, with a free moment. Each site and saddle is converged to 0.03 eV/Å on DFT's own forces, and each saddle's DFT curvature along its path is negative or nearly zero, unless a doubt says otherwise. Forces had an SCF tolerance of 1e-6 eV an atom, which is looser than the default. Each energy had the default, and the program's search for lower electronic states.", "PBEsol": "Converged in the same way at its own lattice constant (-0.2%), with a cutoff of 420 eV. Its points began at r²SCAN+rVV10's, and it had no search of its own for other sites or paths.", "RPBE": "Converged in the same way at its own lattice constant (+1.1%), with a cutoff of 420 eV. Its points began at r²SCAN+rVV10's, and it had no search of its own for other sites or paths.", "search": "The learned potential PET-MAD-S v1.6.0 and then PET-OMat-S v1.0.0, corrected to this case's 26 r²SCAN+rVV10 points, proposed the structures. From 14 unlike places it found 2 sites and traced 4 paths between sites, and 5 exchanges with one surface atom, of which DFT followed the lowest if it came within about 0.6 eV of the hops. Every energy here is DFT's, but which sites a saddle joins, and the stability of each point in other directions, rest on that corrected potential.", "left_out": "The energies have no zero-point or thermal part, and no spin–orbit coupling. The cell is neutral, and the surface has no defects but those named."}, "known_errors": ["No measurement on a strained, capped, alloyed or partly covered metal was compared. Against 87 measured barriers on flat faces, mostly of metals, r²SCAN+rVV10's median error is 26% (0.08 eV), more often too high than too low, which misses our mark of 20%. Between cases that share an adatom or a substrate and differ by over 0.1 eV, it has the right order in 169 of 186 pairs, with a mean error of 47% of the mean difference. The measurements have errors too, and those of different laboratories sometimes differ severalfold. On the 67 that all three have, the median errors are 25% in r²SCAN+rVV10, 26% in PBEsol and 19% in RPBE.", "Against 26 measured adsorption energies of metal atoms, nearly all on metals, r²SCAN+rVV10's median error is 26% (0.53 eV; always guessing the measured median gives 15%), and it binds too strongly in 21. That misses our mark of 10%.", "A harder search from other starts, begun on another potential, was made for 24 random cases of this sort. It changed none of 31 barriers by over 0.03 eV, and 2 more had a value in only one of the searches. Rearranged structures are only met by chance, and it met one over 0.1 eV below the usual search's lowest in 1 of those cases. In one its lowest site was 1.6 eV (20%) higher.", "In 15 random cases on flat metals, two more layers with a finer k-mesh and more vacuum changed barriers by a mean of 0.01 eV (2% of their mean size) and at most 0.03 eV, and adsorption energies by a mean of 0.04 eV (1% or less of their mean size) and at most 0.14 eV. In 1 case the larger cell gave no barrier. In one more the two cells' lowest sites were unlike structures, 2.8 eV apart.", "In 11 random cases on flat metals, a wider cell changed barriers by a mean of 0.01 eV (3% of their mean size) and at most 0.07 eV, and adsorption energies by a mean of 0.04 eV (1% of their mean size) and at most 0.11 eV. In one more the two cells' lowest sites were unlike structures, 1.1 eV apart."], "meanings": "An adsorption energy is from the clean slab and the free atom, and is negative where the atom binds. A barrier for hopping is the highest saddle on the lowest route that was found from the adatom's lowest site to a copy of it, less that site's energy. A structure counts as rearranged, and not as a site, if an atom of the slab has left its place, or if the adatom lies over 2 Å below where it would touch the slab from above (by covalent radii). In an exchange the adatom takes a surface atom's place, and that atom becomes the adatom. Its barrier also counts from the lowest site.", "energies_eV": {"barrier for hopping, in the easiest direction": {"r²SCAN+rVV10": 1.234, "PBEsol": 1.219, "RPBE": 1.278}, "barrier for exchange with a surface atom": {"r²SCAN+rVV10": 1.191, "PBEsol": 1.065, "RPBE": 1.039}, "adsorption energy": {"r²SCAN+rVV10": -6.669, "PBEsol": -7.577, "RPBE": -6.192}}, "agreement_between_methods": ["The barrier for hopping spans 0.059 eV among these 3 methods, or 5% of their mean size.", "The adsorption energy spans 1.385 eV among these 3 methods, or 20% of their mean size.", "Of the easiest hop and exchange, exchange is lower in r²SCAN+rVV10, PBEsol and RPBE.", "They agree on the sign of each energy that more than one of them gives."], "rates_per_second": {"about": "At 25, 100, 250 and 400 °C, for crossing one copy of that saddle from the site that its barrier counts from, by transition-state theory with no tunnelling or recrossing. Every method takes r²SCAN+rVV10's prefactors, which treat the adatom alone, on a held slab, as a quantum harmonic oscillator. The prefactors haven't been checked against measurements, and an error of 0.1 eV in a barrier changes a rate 49-fold at 25 °C and 5.6-fold at 400 °C.", "hopping, in the easiest direction": {"prefactor": "2.5e12, 2.5e12, 2.4e12, 2.4e12 (from vibrations of 2.4, 3.9 and 7.3 THz at the site, and 4.4 and 6.4 THz across the saddle)", "r²SCAN+rVV10": "3.4e-9, 5.3e-5, 3.2e0, 1.4e3", "PBEsol": "6.1e-9, 8.4e-5, 4.4e0, 1.8e3", "RPBE": "6.2e-10, 1.3e-5, 1.2e0, 6.6e2", "fastest_over_slowest": "9.9, 6.3, 3.7, 2.8"}, "exchange with a surface atom": {"prefactor": "2.5e12, 2.5e12, 2.4e12, 2.4e12 (assumed to be that for hopping in the easiest direction, so these rates may be tenfold off or more)", "r²SCAN+rVV10": "1.8e-8, 2.0e-4, 8.2e0, 3.0e3", "PBEsol": "2.5e-6, 1.0e-2, 1.3e2, 2.6e4", "RPBE": "6.8e-6, 2.3e-2, 2.4e2, 4.1e4", "fastest_over_slowest": "3.7e2, 1.1e2, 29, 14"}}, "routes_in_r²SCAN+rVV10": {"barrier for hopping, in the easiest direction": "Routes of this height span the whole plane. On the corrected potential one of them has 2 moves, of 2.5 and 3.0 Å, and advances by (5.5, 0.0) Å.", "barrier for exchange with a surface atom": "On the corrected potential the Cu atom that is pushed out ends 3.1 Å from where the adatom was."}, "sites_and_saddles_in_r²SCAN+rVV10": {"lowest site": {"place": "0.4 Å from a long bridge (the lattice's own site)", "nearest_neighbours_A": "2 W at 2.39, 1 W at 2.59", "height_over_the_clean_slab's_outermost_atom_A": 1.77, "most_displaced_atom_of_the_slab": "W, by 0.09 Å", "adatom's_Bader_charge_e": -0.63, "adatom's_Hirshfeld_moment_muB": 0.0, "change_in_the_work_function_eV": -0.29, "atoms_around_the_adatom_A": "Ru 0.00 0.00 0.00; W -0.62 -1.52 -1.74; W 1.23 1.09 -1.74; W -1.58 1.12 -1.72; Cu 2.10 -1.48 -1.71; W 0.33 -0.23 -3.88; Cu 0.34 3.70 -1.78; Cu -3.37 -1.56 -1.78"}, "saddle of the hop": {"energy_over_the_lowest_site_eV": 1.234, "place": "0.2 Å from a short bridge", "nearest_neighbours_A": "1 W at 2.26, 1 Cu at 2.37", "height_over_the_clean_slab's_outermost_atom_A": 1.7, "most_displaced_atom_of_the_slab": "Cu, by 0.33 Å", "adatom's_Bader_charge_e": -0.44, "adatom's_Hirshfeld_moment_muB": 0.57, "cell's_moment_muB": 0.47, "change_in_the_work_function_eV": -0.27, "adatom's_rough_share_of_the_motion_along_the_path": 0.87, "atoms_around_the_adatom_A": "Ru 0.00 0.00 0.00; W -1.57 0.10 -1.63; Cu 1.46 0.09 -1.86; W 0.27 2.47 -1.62; W -0.65 -2.46 -1.66; W 2.07 -2.50 -1.68; W 0.23 -1.22 -3.84; W -2.49 2.69 -1.70; W -0.62 1.36 -3.83"}, "saddle of the exchange": {"energy_over_the_lowest_site_eV": 1.191, "nearest_neighbours_A": "1 Cu at 2.42, 1 W at 2.45, 2 W at 2.50", "height_over_the_clean_slab's_outermost_atom_A": 1.2, "most_displaced_atom_of_the_slab": "Cu, by 1.81 Å, with its neighbours 1 Ru at 2.42, 1 W at 2.51, 1 W at 2.60, 1 W at 2.61 Å", "adatom's_Bader_charge_e": -0.62, "adatom's_Hirshfeld_moment_muB": 0.6, "cell's_moment_muB": 0.73, "change_in_the_work_function_eV": 0.02, "adatom's_rough_share_of_the_motion_along_the_path": 0.47, "atoms_around_the_adatom_A": "Ru 0.00 0.00 0.00; Cu 1.40 1.97 0.17; W -1.24 -1.75 -1.18; W -1.93 1.04 -1.21; W 1.62 -1.48 -1.21; W -0.20 -0.28 -3.27; W -0.15 3.55 -1.21; W 3.40 1.04 -1.20; W 2.51 -0.24 -3.33; W -1.06 2.29 -3.34"}, "end of the exchange": {"nearest_neighbours_A": "1 Cu at 2.47, 1 W at 2.60, 1 W at 2.65, 1 W at 2.68, 1 W at 2.69, 2 W at 2.71, 2 W at 3.03", "height_over_the_clean_slab's_outermost_atom_A": -0.05, "most_displaced_atom_of_the_slab": "Cu, by 2.39 Å, with its neighbours 1 Ru at 2.47, 1 W at 2.50, 1 W at 2.81, 1 W at 2.82 Å", "place": "in the place of the atom that it pushed out", "adatom's_Bader_charge_e": -0.72, "adatom's_Hirshfeld_moment_muB": 0.0, "change_in_the_work_function_eV": -0.15, "atoms_around_the_adatom_A": "Ru 0.00 0.00 0.00; Cu 0.92 1.32 1.88; W -0.89 -1.26 -2.09; W 0.96 1.36 -2.07; W 0.95 -2.51 0.07; W -2.68 0.07 0.07; W 2.71 0.04 0.11; W -0.87 2.57 0.11; W 1.84 -1.23 -2.07; W -1.77 1.33 -2.07; W -1.80 -2.55 0.04; W 1.90 2.70 0.05"}, "other site 1": {"energy_over_the_lowest_site_eV": 0.164, "place": "a long bridge (the lattice's own site)", "nearest_neighbours_A": "1 W at 2.40, 1 Cu at 2.44, 1 W at 2.57, 1 W at 2.58", "height_over_the_clean_slab's_outermost_atom_A": 1.58, "most_displaced_atom_of_the_slab": "Cu, by 0.31 Å", "adatom's_Bader_charge_e": -0.59, "adatom's_Hirshfeld_moment_muB": 0.0, "change_in_the_work_function_eV": -0.25, "atoms_around_the_adatom_A": "Ru 0.00 0.00 0.00; W 1.05 1.49 -1.56; Cu -1.08 -1.53 -1.56; W 1.66 -1.23 -1.53; W -1.72 1.16 -1.53; W 0.03 0.05 -3.71"}}, "clean_surface": {"work_function_eV": {"r²SCAN+rVV10": 4.79, "PBEsol": 4.75, "RPBE": 4.52}, "top_layer's_d_band_centre_from_the_Fermi_level_eV": {"r²SCAN+rVV10": {"Cu": -2.79, "W": 0.02}}}, "free_atom": {"moment_muB": {"r²SCAN+rVV10": 4.0, "PBEsol": 4.0, "RPBE": 4.0}}, "run_times": ["r²SCAN+rVV10 relaxation of a bulk metal in the DFT code (1 atoms): 9 s on 8 vCPUs (AMD EPYC).", "r²SCAN+rVV10 relaxation of a clean slab (64 atoms): 413 s on 16 vCPUs (AMD EPYC).", "search for sites and paths on the learned potential PET-MAD-S v1.6.0 (65 atoms): 284 s on 8 vCPUs (Intel Xeon).", "r²SCAN+rVV10 single points that steer the search in the DFT code, 7 runs (65 atoms): 195 to 642 s each on 16 vCPUs (AMD EPYC, AMD EPYC 9755, Intel Xeon, Intel Xeon 6975P-C).", "search for sites and paths on the learned potential PET-OMat-S v1.0.0, corrected to the DFT points so far, 3 runs (65 atoms): 159 to 397 s each on 8 vCPUs (AMD EPYC).", "r²SCAN+rVV10 points that settle a minimum, and its search for lower states, in the DFT code, 3 runs (65 atoms): 527 to 717 s each on 16 vCPUs (AMD EPYC, AMD EPYC 9R45, Intel Xeon).", "r²SCAN+rVV10 points that settle a saddle, and its search for lower states, in the DFT code, 2 runs (65 atoms): 1,315 to 1,468 s each on 16 vCPUs (Intel Xeon).", "r²SCAN+rVV10 single point of a clean slab, with the search for lower states, in the DFT code (64 atoms): 517 s on 16 vCPUs (AMD EPYC).", "r²SCAN+rVV10 states of a free atom in the DFT code (1 atoms): 40 s on 8 vCPUs (AMD EPYC).", "r²SCAN+rVV10 single points for the adatom's vibrations in the DFT code, 2 runs (65 atoms): 693 to 1,172 s each on 16 vCPUs (Intel Xeon).", "PBEsol relaxation of a bulk metal in the DFT code (1 atoms): 8 s on 8 vCPUs (AMD EPYC).", "PBEsol relaxation of a clean slab, 2 runs (64 atoms): 23 to 314 s each on 16 vCPUs (AMD EPYC).", "PBEsol single point of a clean slab, with the search for lower states, in the DFT code (64 atoms): 272 s on 16 vCPUs (AMD EPYC).", "PBEsol states of a free atom in the DFT code (1 atoms): 14 s on 8 vCPUs (AMD EPYC).", "PBEsol points that settle a minimum, and its search for lower states, in the DFT code, 2 runs (65 atoms): 220 to 303 s each on 16 vCPUs (AMD EPYC, Intel Xeon).", "PBEsol points that settle a saddle, and its search for lower states, in the DFT code, 2 runs (65 atoms): 453 to 1,207 s each on 16 vCPUs (AMD EPYC, Intel Xeon).", "RPBE relaxation of a bulk metal in the DFT code (1 atoms): 7 s on 8 vCPUs (AMD EPYC).", "RPBE relaxation of a clean slab, 2 runs (64 atoms): 32 to 581 s each on 16 vCPUs (AMD EPYC, AMD EPYC 9755).", "RPBE single point of a clean slab, with the search for lower states, in the DFT code (64 atoms): 456 s on 16 vCPUs (Intel Xeon).", "RPBE states of a free atom in the DFT code (1 atoms): 16 s on 8 vCPUs (AMD EPYC).", "RPBE points that settle a minimum, and its search for lower states, in the DFT code, 2 runs (65 atoms): 536 to 941 s each on 16 vCPUs (AMD EPYC 9755, Intel Xeon).", "RPBE points that settle a saddle, and its search for lower states, in the DFT code, 2 runs (65 atoms): 504 to 705 s each on 16 vCPUs (AMD EPYC, Intel Xeon)."]}